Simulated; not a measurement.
{"formula": "MgCd2Te3", "space_group": "Cc", "property": "point defect", "of": {"defect": "interstitial Te"}, "method": {"name": "r²SCAN+rVV10 supercell at one k-point, searched from several starting structures in PBEsol, corrected for its size, and set against HSE06's band edges", "program": "VASP 6.6.1, with our DFT code for the band edges and the permittivity, and pydefect 0.10.1 for the correction", "known_error": "This sort of defect wasn't checked systematically, but donors' levels deeper than 0.1 eV were 0.4 eV from measured ones on average, and anion vacancies' 0.6 eV; formation energies were 0.5 eV off for Schottky and Frenkel pairs, nearly all in halides, and a like calculation of neutral oxygen vacancies was 0.8 eV off."}, "notes": ["Charges from +2 to −2 were calculated, in a supercell of 48 atoms whose images lie 12.1 Å apart. There, at one mean-value k-point, away from Γ, VASP relaxed 16 defect structures with PBEsol, and then, with r²SCAN+rVV10, the best at each charge that the defect held. A relaxation stops, often at its first step in the second functional, once it is predicted to gain under 4 meV more in the first or 8 meV in the second, and that gain is counted. One that runs out of steps may have up to 50 meV left. The size correction (after Kumagai and Oba) uses a static permittivity of 9.1 to 9.2 by axis.", "Each charge's spin was chosen at a k-point that splits degenerate levels, and in PBEsol unless another came close there, so a higher one may be the true one. Only its likeliest places were calculated, so a lower one may have been missed. Only the nearest neighbours are listed, so longer bonds may be left out.", "The remaining notes are on the crystal's structure and ground state.", "The gap in r²SCAN+rVV10 is typically 20 to 30% too narrow, by our tests.", "With spin–orbit coupling a gap in r²SCAN+rVV10 is usually too narrow, so it needn't be nearer the real one than the gap without."], "caution": "Some of these results are doubtful; see the notes after them.", "values": {"stable_charges": null, "transition_levels": null, "formation_energy_with_fermi_level_at_valence_band_top_eV": null, "formation_energy_with_fermi_level_in_mid_gap_eV": null}, "structure": {"cell": {"a": 7.946, "b": 13.766, "c": 7.953, "beta": 109.47}, "sites": [["Mg", "4a", 0, 0.0829, 0], ["Cd", "4a", 0.0007, 0.2493, 0.5018], ["Cd", "4a", 0.0013, 0.4166, 0.0012], ["Te", "4a", 0.3715, 0.0836, 0.1244], ["Te", "4a", 0.3776, 0.2522, 0.6251], ["Te", "4a", 0.3784, 0.4189, 0.1291]], "relaxed_in": "r²SCAN+rVV10", "starting_structure": "a calculated one from the Alexandria database"}, "ground_state": {"method": "r²SCAN+rVV10", "program": "our DFT code", "energy_above_hull_meV_per_atom": 2, "magnetic_order": "none"}, "notes_on_the_results": {"notes": ["The band edges are HSE06's, by our DFT code, 2.1 eV apart. Aligned by the mean electrostatic potential, HSE06's valence-band top lies 0.24 eV below r²SCAN+rVV10's, and its conduction-band bottom 0.13 eV above r²SCAN+rVV10's, whose gap is 1.78 eV with the supercell's settings. These values leave out spin–orbit coupling, which narrows the ground state's gap by 0.26 eV. Unless it is said below, a deep level stays put while those edges move, so its depth changes by that edge's shift.", "The defect's levels aren't settled, since at a charge of −2 the whole cell rearranged. Started from the same rearrangement, the perfect supercell gains nothing that matters in PBEsol, so the rearrangement is the defect's own, and reaches too far for this cell.", "The study goes on without counting those runs of the defect, so none of the numbers below is settled. As the Fermi level rises through the gap, the defect's charge goes from +2 to +1, then 0. (+2/+1) lies 0.07 eV above the valence-band top and 2.08 eV below the conduction-band bottom. (+1/0) lies 0.36 eV above the valence-band top and 1.79 eV below the conduction-band bottom.", "At a charge of 0, it has 1 Cd at 2.72 Å, 2 Te at 2.76 to 3.29 Å and 1 Mg at 2.91 Å, and one Te atom has moved 1.3 Å away from it. At a charge of +1, with one unpaired electron and 63% of the atoms' spin on two Te, it has 2 Te at 2.71 to 3.27 Å, 1 Cd at 2.78 Å and 1 Mg at 3.02 Å, and one Te atom has moved 1.2 Å away from it. At a charge of +2, it has 3 Te at 2.85 to 2.97 Å, 2 Cd at 3.10 Å and 1 Mg at 3.10 Å.", "Formation energy, not settled: 1.84 eV with the Fermi level in mid-gap (1.41 eV at the valence-band top and 1.84 eV at the conduction-band bottom), under the conditions of growth that favour the defect most, with a chemical potential, counted from the element at 0 K, of −0.09 eV for Te, in equilibrium with solid MgTe from the Materials Project and solid MgTe₂ from the Materials Project. Under the conditions that favour it least, it costs 0.95 eV more. These energies put the crystal 2 meV per atom above its competing phases of other formulas, which is within the functional's error, so it is taken as level with them, which narrows the chemical potentials' range or fixes them.", "At a charge of +1 the defect can capture an electron from the conduction-band bottom, which frees 1.79 eV. Its luminescence isn't settled, since its levels aren't, so these numbers are only for information. The atoms then move, by 4.8 amu^½ Å in mass-weighted distance, and give 0.24 eV to phonons, so the emission peaks at 1.54 eV. Of that relaxation, 0.07 eV is the correction for the cell's size, mostly for the ions' polarisation beyond it. The motion and its forces are only those within the cell. By the forces that set off that motion, the phonons' mean energy is 18 meV, and so the Huang–Rhys factor is 14. That makes the band 0.16 eV wide at half its height in the cold, and 0.27 eV at 300 K. The two states' parabolas cross 2.4 eV up, which is the classical barrier to capture without light. Any error in HSE06's gap passes into these energies.", "At a charge of −2 at least one starting structure didn't settle, or rearranged the whole cell, and is left out. That near the valence-band top, and at so high a charge, (+2/+1) may not lie in the gap at all, given the error of the correction for the cell's size.", "These further numbers aren't settled. Another state at a charge of −2 isn't counted, since the whole cell rearranged. If it is counted, then by r²SCAN+rVV10's own states, at +2, +1, 0, −1 and −2, the uncounted state at a charge of −2 misses being stable by 0.36 eV."]}, "run_times": {"this_property": ["Our DFT code, r²SCAN single point, 2 runs (12 atoms): 16 s (3×3×3 k-mesh) and 43 s (96 k-points) on 4 vCPUs (Intel Xeon 6975P-C).", "Our DFT code, r²SCAN single point with band energies, 3 runs (12 atoms): from 18 s (3×3×3 k-mesh, bands at 5 k-points) to 40 s (3×3×3 k-mesh, bands at 80 k-points) on 4 vCPUs, summing to 88 s.", "Our DFT code, HSE06 single point (12 atoms, 3×3×3 k-mesh): 2.4 min on 16 vCPUs (AMD EPYC).", "Our DFT code, r²SCAN DFPT Γ-point phonons, permittivity and Born charges with their ground state (12 atoms, 36 k-points, 180-point k-mesh for the density and further k-points of its own for the field's response): 11 s on one H100 GPU.", "pydefect, finite-size charge corrections, 17 runs: 2 to 4 s each on 4 vCPUs (AMD EPYC), summing to 48 s.", "Its runs, timed or not, include those on the perfect crystal, and any on an element, but not those behind its hull of competing phases."]}}